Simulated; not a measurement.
{"material": "Rh2P", "structure_type": "space group Fm-3m", "space_group": "Fm-3m (225)", "method": "Plane-wave PAW DFT, on a perfect, fully ordered crystal. r²SCAN, PBEsol and RPBE each relaxed it at 0 K within its space group, and searched its primitive cell for a lower electronic or magnetic state. Each keeps its own lattice. The main method is r²SCAN, whose lattice and moments any further method takes, with no such search. Spin–orbit coupling is left out unless it's named. Each film or square line is a flawless single crystal at 295 K, with the bulk's bands, and with walls that are assumed to scatter every electron diffusely. Grain boundaries, liners, surface states and confinement are left out, so the narrowest widths only show that model's limit. It's solved in the relaxation-time approximation, in which each state takes the transport time of the nearest patch of the Fermi surface in the bulk's full Boltzmann solution for scattering by phonons. A mean is over 192 evenly spread orientations, as for long grains in series.", "lab_check": "This model passed its lab check on elemental metals' films. With diffuse faces the main method differed from 16 measured rises in resistivity of thin single-crystal films, of 6 elemental metals and nearly all from one laboratory, by 39% on average (12 too low), where our limit for passing is 50%, and gave about half of the one magnet's. It differed from 12 less certain values by a factor of 1.5 on average. An earlier study of this model missed a stricter limit on more films. Lines are unchecked. No compound has a firm check.", "conventional_cell_by_method": {"r²SCAN": {"a_A": 5.5073}, "PBEsol": {"a_A": 5.4836}, "RPBE": {"a_A": 5.5757}}, "primitive_cell_in_r²SCAN": {"vectors_A": [[0.0, 2.7537, 2.7537], [2.7537, 0.0, 2.7537], [2.7537, 2.7537, 0.0]], "fractional_sites": [["Rh", 0.25, 0.25, 0.25], ["Rh", 0.75, 0.75, 0.75], ["P", 0.0, 0.0, 0.0]]}, "largest_difference_from_a_fuller_solution_on_the_Cartesian_axes_at_5_to_20_nm_percent": {"r²SCAN": 0.8, "PBEsol": 0.9, "RPBE": 0.7, "r²SCAN with spin–orbit coupling": 0.6}, "widths_nm": [2, 3, 4, 5, 7, 10, 15, 20, 30, 50], "mean_resistivity_uohm_cm": {"r²SCAN": {"bulk": 3.87, "film": [21.4, 16.3, 13.6, 11.9, 9.86, 8.21, 6.83, 6.1, 5.35, 4.72], "line": [48.6, 34.0, 26.6, 22.1, 17.0, 13.0, 9.96, 8.4, 6.82, 5.57]}, "PBEsol": {"bulk": 3.8, "film": [21.2, 16.2, 13.5, 11.8, 9.75, 8.11, 6.74, 6.02, 5.27, 4.65], "line": [48.2, 33.7, 26.3, 21.9, 16.8, 12.9, 9.85, 8.3, 6.74, 5.49]}, "RPBE": {"bulk": 4.4, "film": [22.7, 17.4, 14.6, 12.8, 10.6, 8.89, 7.45, 6.69, 5.91, 5.27], "line": [50.5, 35.4, 27.8, 23.2, 17.8, 13.8, 10.6, 9.02, 7.41, 6.13]}, "r²SCAN with spin–orbit coupling": {"bulk": 3.96, "film": [21.6, 16.5, 13.8, 12.1, 9.99, 8.33, 6.94, 6.21, 5.44, 4.82], "line": [48.9, 34.2, 26.8, 22.3, 17.1, 13.2, 10.1, 8.5, 6.92, 5.67]}}, "least_and_most_of_the_orientations_tried_in_r²SCAN_uohm_cm": {"film": {"5 nm": [10.8, 13.6], "10 nm": [7.73, 8.96], "20 nm": [5.92, 6.41]}, "line": {"5 nm": [20.2, 24.0], "10 nm": [12.3, 13.8], "20 nm": [8.05, 8.67]}}, "by_top_face_in_r²SCAN_uohm_cm": {"(001), with the current along [110]": {"film": {"5 nm": 13.6, "10 nm": 8.96, "20 nm": 6.41}, "line": {"5 nm": 23.9, "10 nm": 13.8, "20 nm": 8.67}}, "(001), with the current at right angles to [110]": {"film": {"5 nm": 13.6, "10 nm": 8.96, "20 nm": 6.41}, "line": {"5 nm": 23.9, "10 nm": 13.8, "20 nm": 8.67}}, "(110), with the current along [1-10]": {"film": {"5 nm": 11.2, "10 nm": 7.86, "20 nm": 5.93}, "line": {"5 nm": 23.9, "10 nm": 13.8, "20 nm": 8.67}}, "(110), with the current at right angles to [1-10]": {"film": {"5 nm": 10.9, "10 nm": 7.81, "20 nm": 5.97}, "line": {"5 nm": 22.8, "10 nm": 13.4, "20 nm": 8.52}}, "(111), with the current along [10-1]": {"film": {"5 nm": 12.0, "10 nm": 8.28, "20 nm": 6.14}, "line": {"5 nm": 24.0, "10 nm": 13.8, "20 nm": 8.67}}, "(111), with the current at right angles to [10-1]": {"film": {"5 nm": 12.0, "10 nm": 8.28, "20 nm": 6.14}, "line": {"5 nm": 20.2, "10 nm": 12.4, "20 nm": 8.17}}}, "mean_resistivity_of_a_10_nm_line": {"range_across_methods_as_percent_of_their_mean": 6.8, "over_copper's_in_the_same_functional": {"r²SCAN": 1.61, "PBEsol": 1.61, "RPBE": 1.59, "r²SCAN with spin–orbit coupling": 1.62}}, "mean_resistivity_of_a_5_nm_line": {"range_across_methods_as_percent_of_their_mean": 5.6, "over_copper's_in_the_same_functional": {"r²SCAN": 1.52, "PBEsol": 1.53, "RPBE": 1.5, "r²SCAN with spin–orbit coupling": 1.54}}, "run_times": ["r²SCAN relaxation of the crystal, with a search for lower electronic states, in the DFT code (3 atoms): 43 s on 32 vCPUs (Intel Xeon).", "PBEsol relaxation of the crystal, with a search for lower electronic states, in the DFT code (3 atoms): 21 s on 32 vCPUs (AMD EPYC 9755).", "RPBE relaxation of the crystal, with a search for lower electronic states, in the DFT code (3 atoms): 18 s on 32 vCPUs (Intel Xeon).", "r²SCAN phonons and phonon-limited resistivity, in the DFT code (3 atoms): 33 s on one H100.", "PBEsol phonons and phonon-limited resistivity, in the DFT code (3 atoms): 33 s on one H100.", "RPBE phonons and phonon-limited resistivity, in the DFT code (3 atoms): 37 s on one H100.", "r²SCAN with spin–orbit coupling phonons and phonon-limited resistivity, in the DFT code (3 atoms): 74 s on one H100."]}